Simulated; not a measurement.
{"formula": "C20H16N6O8S2", "space_group": "P-1", "property": "orbital make-up of the electronic states", "method": {"name": "r²SCAN+rVV10, with Löwdin's projections of the states", "program": "our DFT code", "known_error": "In our tests on 61 crystals, our DFT code and VASP agreed within 0.05 eV on a centre and 1 point on a share nine times in ten, but another choice of orbitals often changes a share by 10 to 60% of itself, and typically moves a centre by 0.1 eV, or by 0.3 for an early metal's d and 0.7 for a metal's p."}, "notes": ["Our DFT code projects the states on free atoms' orbitals, made orthogonal by Löwdin's method, and our own script averages over energy, so counts and shares are approximate.", "A shell's centre is the mean energy of the middle 80% of its filled states, over all its element's atoms, and its marks are the means around their 10% and 90% points. Its count includes its share of the bonds, so a formally empty shell has one too.", "Energies are from the valence-band top, and states are counted down to −12 eV. A shell may have gaps between its marks, so its centre is a mean and needn't be a level. Weight in a distant band can pull a mark far out, and the centre too.", "The shares of the highest filled and the lowest empty state are means over any states that are degenerate with them. Those within 0.3 eV can differ, since a flatter band nearby can outweigh that state.", "The rest of the states lies in shells that aren't named, such as most elements' outer s, or in no orbital, as between the atoms."], "caution": "Some of these results are doubtful; see the notes after them.", "values": {"filled_shells": {"C 2p": {"electrons_per_atom": 2.6, "centre_eV": -5.75, "lower_mark_eV": -10.3, "upper_mark_eV": -1.8}, "H 1s": {"electrons_per_atom": 0.6, "centre_eV": -7.36, "lower_mark_eV": -10.9, "upper_mark_eV": -4.3}, "O 2p": {"electrons_per_atom": 4.5, "centre_eV": -3.92, "lower_mark_eV": -8.8, "upper_mark_eV": -1.5}, "N 2p": {"electrons_per_atom": 3.2, "centre_eV": -7.02, "lower_mark_eV": -10.7, "upper_mark_eV": -1.8}, "S 3p": {"electrons_per_atom": 3.8, "centre_eV": -4.26, "lower_mark_eV": -8.3, "upper_mark_eV": -1.5}}, "shares_within_0.3_eV_of_the_valence_band_top_percent": {"C 2p": 54, "N 2p": 22, "S 3p": 21, "O 2p": 1, "the rest": 1}, "shares_within_0.3_eV_of_the_conduction_band_bottom_percent": {"O 2p": 41, "C 2p": 29, "N 2p": 26, "the rest": 3}, "shares_of_the_highest_filled_state_percent": {"C 2p": 49, "N 2p": 25, "S 3p": 23, "O 2p": 1, "the rest": 1}, "shares_of_the_lowest_empty_state_percent": {"O 2p": 40, "C 2p": 31, "N 2p": 26, "the rest": 3}}, "structure": {"cell": {"a": 6.44, "b": 7.251, "c": 12.274, "alpha": 74.91, "beta": 89.64, "gamma": 67.19}, "sites": [["C", "2i", 0.0011, 0.2223, 0.1979], ["C", "2i", 0.0374, 0.7287, 0.6077], ["C", "2i", 0.1184, 0.777, 0.6964], ["C", "2i", 0.1457, 0.7322, 0.5098], ["C", "2i", 0.3104, 0.8223, 0.6862], ["C", "2i", 0.3106, 0.239, 0.9238], ["C", "2i", 0.3411, 0.771, 0.4994], ["C", "2i", 0.4224, 0.8157, 0.5893], ["C", "2i", 0.413, 0.603, 0.1266], ["C", "2i", 0.4845, 0.437, 0.9666], ["H", "2i", 0.0833, 0.1425, 1.0079], ["H", "2i", 0.1064, 0.3133, 0.3833], ["H", "2i", 0.1597, 0.0556, 0.886], ["H", "2i", 0.2505, 0.3353, 0.0714], ["H", "2i", 0.2897, 0.5499, 0.1678], ["H", "2i", 0.374, 0.8603, 0.7552], ["H", "2i", 0.4237, 0.7696, 0.4224], ["H", "2i", 0.4286, 0.1496, 0.4173], ["O", "2i", 0.0535, 0.8549, 0.8721], ["O", "2i", 0.1448, 0.2987, 0.5823], ["O", "2i", 0.147, 0.3004, 0.1872], ["O", "2i", 0.154, 0.6808, 0.3316], ["N", "2i", 0.0459, 0.7012, 0.4136], ["N", "2i", 0.1744, 0.1405, 0.9376], ["N", "2i", 0.3315, 0.3449, 0.9948], ["S", "2i", 0.4873, 0.2476, 0.8173]], "relaxed_in": "r²SCAN+rVV10", "starting_structure": "a measured one from the Crystallography Open Database"}, "ground_state": {"method": "r²SCAN+rVV10", "program": "our DFT code", "energy_above_hull_meV_per_atom": 316, "magnetic_order": "none"}, "notes_on_the_results": {"notes": ["What a shell has below the lowest energy that is counted, as in the 2s bands of N, O and F, is left out, so its count can be short. That limit may run through a band here, so the marks and centres of C 2p, H 1s and N 2p may depend on it.", "The remaining notes are on the crystal's structure and ground state.", "Its volume ends 7% smaller than in the measured structure from which it began. The calculation leaves out thermal and zero-point expansion.", "In our tests on crystals of molecules, so narrow a gap in r²SCAN+rVV10 was typically 25 to 40% narrower than HSE06's, which may itself be too narrow."]}, "run_times": {"this_property": ["Our DFT code, r²SCAN+rVV10 single point with density of states (52 atoms, 60 k-points, 450-point k-mesh for the density of states): 99 s on 16 vCPUs (AMD EPYC)."]}}